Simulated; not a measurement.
{"formula": "Pr3Au3Bi4", "space_group": "I-43d", "property": "vacancy", "of": {"defect": "Au vacancy", "charge": 0}, "method": {"name": "r²SCAN+rVV10 supercell, relaxed in a fixed cell", "program": "our DFT code", "known_error": "In 25 pure metals the vacancy's energy was 0.3 eV from the measured one on average and up to 1.1 eV off, and five vacancies other than O's in compounds with a gap were 0.2 to 1.1 eV too low; no alloy or metallic compound was checked, and of magnetic compounds only two oxides, whose O vacancies were 0.3 and 0.9 eV too high."}, "notes": ["It is in a supercell of 60 atoms that repeats every 10.3 Å.", "The 4f electrons of Pr are held in the core, so a vacancy's electrons or holes can't change their number here. If they do in the real crystal, the vacancy takes less energy.", "In the compound the chemical potential of Au is at most its element's, and wherever it is lower, the vacancy costs less by as much.", "This functional tends to spread holes that may really be localised, with a distortion and a deep level, and no starting structure was made to localise a single one.", "Only the neutral defect was calculated, though in a crystal with a gap a charged one may cost less.", "The values leave out spin–orbit coupling.", "The remaining notes are on the crystal's structure and ground state.", "Pr is calculated as trivalent, with its 4f electrons held in the core, so their moment and levels are left out. Its PAW file is pslibrary's, regenerated with an added f projector that was set by agreement with VASP.", "The ground state leaves out spin–orbit coupling, which may narrow or close its gap.", "Without spin–orbit coupling, the gap in r²SCAN+rVV10 of a compound of Pb, Bi or Po can be far wider than the real one, as it is in PbTe and Bi₂Te₃."], "caution": "The crystal's structure or ground state is in some doubt; see the notes after the results.", "structure": {"cell": {"a": 10.26}, "sites": [["Pr", "12a", 0.375, 0, 0.25], ["Au", "12b", 0.875, 0, 0.25], ["Bi", "16c", 0.0881, 0.0881, 0.0881]], "relaxed_in": "r²SCAN+rVV10", "starting_structure": "a calculated one from the Materials Project"}, "values": {"formation_energy_with_its_atom_put_in_its_element_eV": 1.0, "the_same_with_no_atom_moved_eV": 1.27, "element_as": "fcc Au (space group Fm-3m)", "change_of_net_moment_without_4f_moments_muB": null}, "ground_state": {"method": "r²SCAN+rVV10", "program": "our DFT code", "energy_above_hull_meV_per_atom": 0, "magnetic_order_without_4f_moments": "none"}, "notes_on_the_results": {"notes": ["Relaxing moves the nearest atoms: 4 Bi by 0.13 Å inwards; 4 Pr by 0.11 Å inwards.", "It has no moment in this cell, where both spins share an odd number of electrons equally, though a lone vacancy would have at least one unpaired. The crystal's gap in r²SCAN+rVV10 is 0.57 eV, and the vacancy leaves 1.0 holes in the valence band or near it.", "A learned potential (PET-OMat) gave DFT its first guess, and found no other low minimum by pushing the atoms around this vacancy.", "The remaining notes are on the crystal's structure and ground state.", "A further run in VASP shows that spin–orbit coupling may open, close or invert a gap in the ground state."]}, "run_times": {"this_property": ["The learned potential PET-OMat, relaxations of a supercell with a vacancy (59 atoms, 1 defect position): 26 s on 16 vCPUs (Intel Xeon).", "Our DFT code, r²SCAN+rVV10 relaxation in a fixed cell, 2 runs (9 k-points, 4 steps): 39 s (60 atoms) and 41 s (59 atoms) on 16 vCPUs.", "Our DFT code, r²SCAN+rVV10 single point, 4 runs (59 atoms): from 19 s (9 k-points) to 57 s (9 k-points, spin-polarised) on 16 vCPUs (AMD EPYC), summing to 3.0 min.", "Our DFT code, r²SCAN+rVV10 single point, 2 runs (20 atoms): 18 s (3×3×3 k-mesh) and 49 s (96 k-points) on 4 vCPUs (AMD EPYC).", "Together these used 80 vCPU-minutes.", "Its runs, timed or not, include those on the perfect crystal, but not any shared ones behind its element's energy."]}}